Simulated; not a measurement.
{"formula": "C15H13KN2OS2", "space_group": "P-1", "property": "refractive index and optical absorption", "method": {"name": "r²SCAN+rVV10 by independent particles, moved to HSE06's gap, without excitons, local fields, phonons or spin–orbit coupling", "program": "dft", "known_error": "In our tests on 54 crystals with direct gaps over 1.2 eV, it missed the refractive index measured below the gap by 3% on average, while Abbe numbers were about a quarter too high, and absorption near the edge was often only half the measured."}, "notes": ["Local fields would lower the index and the absorption most for light polarised perpendicular to its chains.", "The onsets share the error of HSE06's gap. In our tests on 150 semiconductors to which it gave 1 to 4 eV, HSE06 missed the measured gap by 0.3 eV on average, and was up to about 1 eV too narrow in ionic ones.", "Coordinates of k are in the reciprocal axes of the conventional cell.", "The remaining notes are on the crystal's structure and ground state.", "The gap in r²SCAN+rVV10 is typically 20 to 30% too narrow, by our tests."], "caution": "Some of these results are doubtful; see the notes after them.", "values": {"refractive_index_at_long_wavelengths": 1.87, "electronic_permittivity": 3.5, "refractive_index_at_589_nm": 1.95, "refractive_index_at_589_nm_by_polarisation": {"perpendicular to the bc plane": 1.67, "at 18° from c": 1.94, "at 7° from b": 2.21}, "birefringence_at_long_wavelengths": 0.444, "birefringence_at_589_nm": 0.539, "abbe_number": 14, "onset_of_direct_absorption_at_1_per_μm_eV": 3.76, "onset_above_band_gap_eV": 0.75, "onset_of_direct_absorption_at_10_per_μm_eV": 3.82, "direct_absorption_at_589_nm_per_μm": 0, "efficiency_of_an_ideal_solar_cell_0.5_μm_thick_by_direct_absorption_percent": 1.7}, "structure": {"cell": {"a": 6.578, "b": 10.403, "c": 12.139, "alpha": 65, "beta": 91.43, "gamma": 79.62}, "sites": [["K", "2i", 0.1929, 0.4422, 0.1518], ["C", "2i", 0.241, 0.2652, 0.4923], ["C", "2i", 0.2482, 0.2439, 0.6159], ["C", "2i", 0.2585, 0.103, 0.7125], ["C", "2i", 0.2399, 0.1421, 0.466], ["C", "2i", 0.252, 0.3648, 0.6395], ["C", "2i", 0.2308, 0.0486, 0.326], ["C", "2i", 0.2568, 0.0032, 0.565], ["C", "2i", 0.2665, 0.9864, 0.688], ["C", "2i", 0.2491, 0.5057, 0.4253], ["C", "2i", 0.2542, 0.4964, 0.5439], ["C", "2i", 0.2497, 0.9069, 0.4174], ["C", "2i", 0.263, 0.8842, 0.5376], ["C", "2i", 0.2328, 0.862, 0.1224], ["C", "2i", 0.3221, 0.8151, 0.0288], ["C", "2i", 0.3751, 0.3857, 0.9147], ["O", "2i", 0.4217, 0.6628, 0.0895], ["N", "2i", 0.2267, 0.1629, 0.3483], ["N", "2i", 0.2409, 0.3956, 0.399], ["H", "2i", 0.1171, 0.8001, 0.1677], ["H", "2i", 0.1577, 0.9768, 0.077], ["H", "2i", 0.2645, 0.0918, 0.8057], ["H", "2i", 0.2203, 0.0697, 0.2301], ["H", "2i", 0.253, 0.3524, 0.7328], ["H", "2i", 0.1999, 0.8226, 0.9622], ["H", "2i", 0.2528, 0.6081, 0.348], ["H", "2i", 0.2811, 0.878, 0.7609], ["H", "2i", 0.2597, 0.5905, 0.5601], ["H", "2i", 0.2524, 0.8185, 0.3921], ["H", "2i", 0.2792, 0.7767, 0.6124], ["H", "2i", 0.3562, 0.8485, 0.1908], ["H", "2i", 0.4365, 0.8766, 0.9816], ["S", "2i", 0.2139, 0.2705, 0.9782], ["S", "2i", 0.3009, 0.5686, 0.8485]], "relaxed_in": "r²SCAN+rVV10", "starting_structure": "a measured one from the Crystallography Open Database"}, "ground_state": {"method": "r²SCAN+rVV10", "program": "dft", "energy_above_hull_meV_per_atom": 190, "magnetic_order": "none"}, "notes_on_the_results": {"notes": ["Every transition is moved up by 0.85 eV, which makes the least direct gap 3.04 eV, as in HSE06. The band gap in HSE06 is 3.01 eV, and without phonons nothing is absorbed between the two.", "The transition across r²SCAN+rVV10's least direct gap, at the zone-boundary point k = (0, 0.5, 0.5), is forbidden or nearly so: its Kane energy 2|p|²/m is under 0.01 eV. The first transition at that point whose mean Kane energy is 1 eV or more lies 0.76 eV higher.", "Direct absorption that is under 1 per μm, but can still matter in a thick piece, begins at the least direct gap of 3.04 eV.", "Some polarisation reaches 1 per μm at 3.07 eV, but from 3.43 to 3.66 eV none does, and only at 3.84 eV do they all. The first polarisation lies at 58° from c and the last at 11° from a, 53° apart. In between, the strongest absorption falls back to 0.27 per μm, at 3.59 eV.", "Up to 10 eV, the mean ε₂, smoothed, has peaks of 6.8 at 4.6 eV, 2.5 at 5.8 eV, 2.6 at 7.9 eV and 2.2 at 9.1 eV.", "Sunlight (AM1.5G) offers 1.8 mA/cm² above the band gap of 3.01 eV, of which a film 500 nm thick on a mirror, with no reflection at its front, absorbs 0.7. With only the radiative loss of a perfect absorber with that gap, a film's efficiency would be 1.7%.", "A weaker band lies below the main absorption, and the onset at 1 per μm may be either's."]}, "run_times": {"this_property": ["HSE06 single point with band energies (68 atoms, 12 k-points, bands at 7 k-points): 72 s on 32 vCPUs (AMD EPYC).", "r²SCAN+rVV10 single point with independent-particle optics, 2 runs (68 atoms, 30 k-points): 38 s (1 k-point for the optics, 90 empty bands) and 29 min (172 empty bands) on 16 vCPUs (AMD EPYC).", "Together these used 8.5 vCPU-hours."]}}